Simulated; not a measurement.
{"formula": "UNpO5", "space_group": "C2/c", "property": "Mössbauer parameters", "of": {"nucleus": "237Np"}, "method": {"name": "r²SCAN", "program": "dft", "known_error": "In our tests its isomer shifts missed 6 measured ones by 6 mm/s on average, of a range of 92."}, "notes": ["The parameters are for atoms at rest. They are calculated with harder PAW data than usual. Velocities are for the γ ray of 59.54 keV. They are calculated without the U, on the structure and in the magnetic order that r²SCAN+U gave. The coupling is eQVzz, for the ground level's tabulated quadrupole moment Q of +3886 mb (Stone, IAEA, INDC(NDS)-0833, 2021).", "The isomer shift is against NpAl₂, from the density at the nucleus by a straight line that is fitted to the measured shifts of 6 sites. So few sites, of which only one is in a metal, make the known error itself unsure. The one of Np(VI) was missed by 16 mm/s when it was left out of the fit. We haven't compared this nucleus's calculated couplings with measured ones.", "Spin–orbit coupling is left out, which can move the gradients at and beside U and Np. In our tests it moved some heavy elements' by next to nothing, and Bi's in Bi₂Se₃ by over half.", "The gradients are those of the magnetic state, whose order, uneven filling of the orbitals or slight distortion can give a site a gradient or an asymmetry that the structure's symmetry forbids.", "The remaining notes are on the crystal's structure and ground state.", "The ground state's moments on uranium and neptunium are the spins alone, without the orbital moments that spin–orbit coupling brings. The real moments on uranium and neptunium, and their order, may be quite different, or they may vanish.", "In our tests on UO₂, CeO₂ and CeF₃, the gap in r²SCAN+U was about 1 to 3 eV too narrow (against the measured gaps in Chen and Kaltsoyannis, J. Phys. Chem. C 126, 11426, 2022; Lukens et al., Chemical Science, 2023; and Itoh et al., Journal of Luminescence, 2009).", "With spin–orbit coupling a gap in r²SCAN+U is usually too narrow, so it needn't be nearer the real one than the gap without.", "r²SCAN+U can choose the wrong magnetic order, or give one to a crystal that really has none."], "caution": "The crystal's structure or ground state is in some doubt; see the notes after the results.", "values": {"sites": {"Np": {"isomer_shift_mm_per_s": -35, "quadrupole_coupling_mm_per_s": null}}}, "structure": {"cell": {"a": 9.289, "b": 6.673, "c": 8.087, "beta": 115.64}, "sites": [["U", "4e", 0, 0.4627, 0.25], ["Np", "4a", 0, 0, 0], ["O", "4e", 0, 0.1036, 0.25], ["O", "8f", 0.0082, 0.2972, 0.9655], ["O", "8f", 0.2281, 0.468, 0.3611]], "relaxed_in": "r²SCAN+U (U = 1 eV on uranium and 1 eV on Np)", "starting_structure": "a calculated one from the Alexandria database"}, "ground_state": {"method": "r²SCAN+U", "program": "dft", "energy_above_hull_meV_per_atom": 42, "magnetic_order": "antiferromagnetic"}, "notes_on_the_results": {"notes": ["At Np the calculation gives a quadrupole coupling eQVzz of −72.42 mm/s, from Vzz = −37.0 at 51° to its shortest bond (to O) and η = 0.74, with Vzz in 10²¹ V/m².", "No quadrupole coupling is given as a value, since the f shell may be partly filled, and this calculation can't be relied on for which of its orbitals are filled.", "No hyperfine field is given, since at Np it usually comes mostly from the 5f electrons' orbital moment, which needs spin–orbit coupling.", "The remaining notes are on the crystal's structure and ground state.", "The electrons with a U may settle in several states, and this is the lowest that a search found in this cell."]}, "run_times": {"this_property": ["r²SCAN single point, 2 runs (28 atoms, spin-polarised): 68 s (24 k-points) and 3.6 min (105 k-points) on 16 vCPUs (Intel Xeon).", "r²SCAN single point with electric field gradients (28 atoms, 105 k-points, spin-polarised, 800 eV cutoff): 7.5 min on 16 vCPUs (Intel Xeon).", "Together these used 3.3 vCPU-hours."]}}